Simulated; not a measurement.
{"series": "The ions of Si(NMe2)₂₋ₙ(OH)ₙ, in the gas", "what_changes": "the number of NMe2 ligands that OH replaces, n", "about": "These values are gathered from the members' own records, and the series may have further members that aren't given here. A pair of members is compared in the methods that have both. The methods disagree on it if two put it in opposite orders, each by more than any stated margin, and it's otherwise too close to tell if one is within that margin. Signs are counted likewise. A percentage is null where the mean size is within the margin. Agreement between methods doesn't show that they're right.", "quantities": [{"quantity": "the vertical ionisation energy, in eV", "methods_and_checks": ["Single points in PySCF, in a triple-zeta basis with diffuse functions (quadruple zeta for CCSD(T)), on ωB97X-D3(BJ) structures, with a shared spin–orbit shift and, unless the value is vertical, zero-point energy. A member may never have been made. The check that follows covers only the members that are marked as within it. On 58 measured vertical ionisation energies of main-group molecules (all closed-shell, and mostly halides, hydrides and organics), ωB97M-V is off by a mean of 0.14 eV (1.3%), which passes the limit of 3% that was set beforehand, as do its trends."], "members": [{"member": "Si(NMe2)2", "ωB97M-V": 7.79, "PBE0-D3(BJ)": 7.54, "r²SCAN-D4": 7.37, "B2GP-PLYP-D3(BJ)": 7.69, "CCSD(T)": 7.81}, {"member": "Si(NMe2)(OH)", "ωB97M-V": 8.8, "PBE0-D3(BJ)": 8.59, "r²SCAN-D4": 8.44, "B2GP-PLYP-D3(BJ)": 8.64, "CCSD(T)": 8.77}, {"member": "Si(OH)2", "ωB97M-V": 9.74, "PBE0-D3(BJ)": 9.58, "r²SCAN-D4": 9.42, "B2GP-PLYP-D3(BJ)": 9.63, "CCSD(T)": 9.77}], "agreement": {"margin": 0.05, "all methods": {"on_each_member's_sign": {"agree": 3, "disagree": 0}, "on_each_pair's_order": {"agree": 3, "disagree": 0}}, "PBE0-D3(BJ) against ωB97M-V": {"on_each_member's_sign": {"agree": 3, "disagree": 0}, "on_each_pair's_order": {"agree": 3, "disagree": 0}, "mean_difference": -0.207, "mean_absolute_difference_as_percent_of_the_mean_size": 2.4, "mean_absolute_difference_in_changes_between_members_as_percent_of_their_mean_size": 4.6}, "r²SCAN-D4 against ωB97M-V": {"on_each_member's_sign": {"agree": 3, "disagree": 0}, "on_each_pair's_order": {"agree": 3, "disagree": 0}, "mean_difference": -0.367, "mean_absolute_difference_as_percent_of_the_mean_size": 4.2, "mean_absolute_difference_in_changes_between_members_as_percent_of_their_mean_size": 5.1}, "B2GP-PLYP-D3(BJ) against ωB97M-V": {"on_each_member's_sign": {"agree": 3, "disagree": 0}, "on_each_pair's_order": {"agree": 3, "disagree": 0}, "mean_difference": -0.123, "mean_absolute_difference_as_percent_of_the_mean_size": 1.4, "mean_absolute_difference_in_changes_between_members_as_percent_of_their_mean_size": 3.1}, "CCSD(T) against ωB97M-V": {"on_each_member's_sign": {"agree": 3, "disagree": 0}, "on_each_pair's_order": {"agree": 3, "disagree": 0}, "mean_difference": 0.00667, "mean_absolute_difference_as_percent_of_the_mean_size": 0.3, "mean_absolute_difference_in_changes_between_members_as_percent_of_their_mean_size": 3.1}}}, {"quantity": "the adiabatic ionisation energy, in eV", "methods_and_checks": ["Single points in PySCF, in a triple-zeta basis with diffuse functions (quadruple zeta for CCSD(T)), on ωB97X-D3(BJ) structures, with a shared spin–orbit shift and, unless the value is vertical, zero-point energy. A member may never have been made. Each ion has the lowest form that any start reached. Other isomers weren't searched for, and may lie lower. The check that follows covers only the members that are marked as within it. On 34 measured adiabatic ionisation energies of main-group molecules (mostly small hydrides, halides and alkyls, and none of Ga, In, Sn or Zn), ωB97M-V is off by a mean of 0.16 eV (1.6%), which passes the limit of 3% that was set beforehand, as do its trends."], "members": [{"member": "Si(NMe2)2", "ωB97M-V": 7.56, "PBE0-D3(BJ)": 7.34, "r²SCAN-D4": 7.23, "B2GP-PLYP-D3(BJ)": 7.38, "CCSD(T)": 7.53}, {"member": "Si(NMe2)(OH)", "ωB97M-V": 8.31, "PBE0-D3(BJ)": 8.11, "r²SCAN-D4": 7.99, "B2GP-PLYP-D3(BJ)": 8.14, "CCSD(T)": 8.29}, {"member": "Si(OH)2", "ωB97M-V": 9.12, "PBE0-D3(BJ)": 8.94, "r²SCAN-D4": 8.79, "B2GP-PLYP-D3(BJ)": 8.99, "CCSD(T)": 9.14}], "agreement": {"margin": 0.05, "all methods": {"on_each_member's_sign": {"agree": 3, "disagree": 0}, "on_each_pair's_order": {"agree": 3, "disagree": 0}}, "PBE0-D3(BJ) against ωB97M-V": {"on_each_member's_sign": {"agree": 3, "disagree": 0}, "on_each_pair's_order": {"agree": 3, "disagree": 0}, "mean_difference": -0.2, "mean_absolute_difference_as_percent_of_the_mean_size": 2.4, "mean_absolute_difference_in_changes_between_members_as_percent_of_their_mean_size": 2.6}, "r²SCAN-D4 against ωB97M-V": {"on_each_member's_sign": {"agree": 3, "disagree": 0}, "on_each_pair's_order": {"agree": 3, "disagree": 0}, "mean_difference": -0.327, "mean_absolute_difference_as_percent_of_the_mean_size": 3.9, "mean_absolute_difference_in_changes_between_members_as_percent_of_their_mean_size": 0.6}, "B2GP-PLYP-D3(BJ) against ωB97M-V": {"on_each_member's_sign": {"agree": 3, "disagree": 0}, "on_each_pair's_order": {"agree": 3, "disagree": 0}, "mean_difference": -0.16, "mean_absolute_difference_as_percent_of_the_mean_size": 1.9, "mean_absolute_difference_in_changes_between_members_as_percent_of_their_mean_size": 3.2}, "CCSD(T) against ωB97M-V": {"on_each_member's_sign": {"agree": 3, "disagree": 0}, "on_each_pair's_order": {"agree": 3, "disagree": 0}, "mean_difference": -0.01, "mean_absolute_difference_as_percent_of_the_mean_size": 0.3, "mean_absolute_difference_in_changes_between_members_as_percent_of_their_mean_size": 3.2}}}, {"quantity": "the peak of the total cross section for ionisation by electrons, in Å²", "methods_and_checks": ["The binary-encounter-Bethe (BEB) model, on PySCF's Hartree–Fock orbitals with its threshold moved to DFT's ionisation energy, or on G₀W₀'s levels from ωB97X-D3(BJ). Both have core potentials beyond Ne. On 13 measured peak cross sections of main-group molecules (etchants, CO2 and halides of Si, Ga, Ge and Sn), BEB on Hartree–Fock's levels is off by a mean of 1.54 Å² (20.6%), and it misses the limits that were set beforehand (20% in values, 50% in their differences, and 85% of those with the right sign). On those 13, BEB on G₀W₀'s levels is off by 22.7%, and misses the limits too. On 7 more (alcohols, oxides of nitrogen and C2H2), which are too few to judge, the two are off by 12.5% and 20.6%, or 16.1% and 19.5% with a rough value for SiMe4."], "members": [{"member": "Si(NMe2)2", "BEB on Hartree–Fock's levels": 18.7, "BEB on G₀W₀'s levels": 20.9}, {"member": "Si(NMe2)(OH)", "BEB on Hartree–Fock's levels": 12.4, "BEB on G₀W₀'s levels": 13.8}, {"member": "Si(OH)2", "BEB on Hartree–Fock's levels": 6.37, "BEB on G₀W₀'s levels": 7.09}], "agreement": {"BEB on G₀W₀'s levels against BEB on Hartree–Fock's levels": {"on_each_member's_sign": {"agree": 3, "disagree": 0}, "on_each_pair's_order": {"agree": 3, "disagree": 0}, "mean_difference": 1.44, "mean_absolute_difference_as_percent_of_the_mean_size": 11.5, "mean_absolute_difference_in_changes_between_members_as_percent_of_their_mean_size": 12.0}}}, {"quantity": "the mean static electronic polarisability, in Å³", "methods_and_checks": ["ωB97M-V without its VV10 term, in PySCF, with all electrons in x2c-TZVPPall and diffuse functions. The polarisability is the electronic part alone, from the dipole in small static fields. The check that follows covers only the members that are marked as within it. On 16 measured polarisabilities (of hydrides, halides, three metallocenes and OsO4), ωB97M-V is off by a mean of 0.31 Å³ (3.6%), which passes the limit of 6% that was set beforehand, as do its trends."], "members": [{"member": "Si(NMe2)2", "ωB97M-V": 15.3}, {"member": "Si(NMe2)(OH)", "ωB97M-V": 10.5}, {"member": "Si(OH)2", "ωB97M-V": 5.88}]}]}